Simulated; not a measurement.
{"title": "A matched pair for the selective deposition of HfO₂: HfCl₄, with thiophene as the inhibitor, on Ru(0001) and on HfO₂", "precursor": "HfCl₄ [hafnium tetrachloride]", "inhibitor": "thiophene", "series": ["Selective deposition: HfCl₄ [hafnium tetrachloride], after each inhibitor, on two surfaces. The first is bare Ru(0001), and the second is amorphous HfO₂ with 6.7 OH per nm²"], "method": "Plane-wave PAW DFT, on periodic slabs. Learned potentials quenched any glass and proposed the poses and paths, and r²SCAN+rVV10 refined the lowest, so it gives the structures, bond lengths and charges. The other functionals' energies are single points on those structures, with hybrids only where the slab has a gap. A lower pose or path may exist, and only a few sorts of first reaction were searched. On a layer those were up to three sorts at what is left of the surface, and one attack on the inhibitor.", "known_errors": "Such calculations failed our test of whether they predict a measured selectivity. A kinetic rule, which we fixed beforehand, turned their energies into a call of growth on one surface, on the other, or with no selectivity. It was right for 22 of 50 published cases (44%), where always saying “no selectivity” is right for 25. Of the 25 selective cases it got 6 and had 3 backwards, and it called 9 of the other 25 selective. Where all the functionals agreed it was right for 19 of 38. On 24 further cases it got 11, as does that same guess. This tests the slabs, the energies and that rule together, and says nothing of any one energy's accuracy. The simpler comparisons of rates that are given here weren't tested themselves, and neither they nor the methods' agreement should be read as a forecast of whether or where a film grows. Each surface is one small, ideal patch, which is taken to stay as it is. A rate is that of the most reactive site that was found, however scarce, so a face with few such sites can seem as reactive as one with many. Steps, grain boundaries, dirt, later reactions, the precursor's decomposition in the gas and the growth of nuclei are left out, so a ratio of first steps' rates isn't a film's selectivity. This method's transition states missed our check against measurements: r²SCAN+rVV10 put 18 of 19, mostly of small molecules on silicon and metals, lower against the gas than experiments do, and was off by 0.38 eV on average (76% of their mean size, or 3.7 decades in a rate at 250 °C), and rev-vdW-DF2 by 0.30 eV (59%). A second check judged r²SCAN+rVV10's mean errors by pass marks that we fixed beforehand. Its measurements are mostly of small molecules, and its desorptions mostly of weakly bound ones, near 200 K. The 55 free-energy barriers to desorption from metals were 22% off, mostly too high, which passes, but is no better than guessing one value for all (rev-vdW-DF2 was 30% off, mostly too low, and misses). Without Au and Ag r²SCAN+rVV10's error is 32%, which would miss. The 31 on bare oxides and graphite were 18% off, which passes (rev-vdW-DF2 was 29% off, and misses). The 20 prefactors of desorption were 1.5 decades off, mostly too high, which only just passes, but is no better than guessing one value for all. The 16 free-energy barriers to a first reaction on metals were 26% off, mostly too low, which misses (rev-vdW-DF2 was 26% off, mostly too low, and misses). The 14 free-energy barriers to a layer's decomposition on metals were 51% off, mostly too high, which misses, and is no better than guessing one value for all (rev-vdW-DF2 was 50% off, and misses). The worst was four times too high, in a perfect layer that left its fragments no free site, and 3 more layers gave no value. The 10 chances that a precursor reacts at a collision were 4.2 decades off, too high in 8, which misses, and is no better than guessing one value for all (rev-vdW-DF2 was 4.0 decades off, too high in 8, and misses). About half of those references are our estimates from the dose that saturates a face, whereas the calculation is for its best site. The 12 chances that H₂ or CH₄ reacts at a collision with a metal were 1.6 decades off, too high in 12, which passes (rev-vdW-DF2 was 1.0 decades off, too high in 10, and passes). The 43 full layers' densities were 27% off, which misses. On metals the outcome was right for 42 of 43 molecules that react on heating, and 18 of 27 that leave whole, which misses. Another 5 of its slowest cases hadn't ended. No rate was checked for a precursor of Mo, Ru or Hf, on a native oxide, or for any precursor on a layer.", "definitions": "Energies are electronic ones, in eV, with no zero-point term. A binding energy, a top and a reaction energy count from the surface and the molecule apart, and are negative where they lie lower. A reaction's top is its highest saddle, or what stands in for one, and its products may lie higher still. Its barrier is that top above the whole molecule's bound state, as it's given. No barrier was searched between that state and the gas or a path's start, so the desorption barrier is taken as the binding's size. A reaction's values are those of the site where its path was followed, and its product may lie lower at another. A table of the fastest reaction's rates takes each method's own fastest at each temperature. But on a layer each reaction's way in from the gas was followed too, and gives the top where it's the harder step. A star marks what is bound to the surface, and ·H a molecule or ligand that has taken up a hydrogen.", "rates": {"about": "Rates are by transition-state theory, from each named method's energies on r²SCAN+rVV10's structures, with a value for each temperature. The spread is the range of the methods' logarithms. rev-vdW-DF2 and optB88-vdW are close kin, so their agreement shows little. Gases are ideal, with their translation, rigid rotation, symmetry number and spin. Calculated vibrations are r²SCAN+rVV10's harmonic ones, of the whole molecule and of the surface's light atoms that it engages. A small imaginary one counts as real, and any under 50 cm⁻¹ is raised to that. Vibrations from the clean face are r²SCAN+rVV10's harmonic ones for the same sort of state without the inhibitor, so they leave out any entropy that crowding takes. Estimated vibrations come from a rule of ours, which turns a gas's rigid motions into soft vibrations and is fitted to calculated ones, so their prefactors are only typical ones. On 919 calculated states, most of them outside that fit, it misses the free energy's thermal part by 12% on average (about 13-fold in a rate at 280 °C), and by far more with bulky ligands, so it's shifted to match a like calculated state where there is one. Every site is taken to cover 0.2 nm², to match the calculated one, to ignore its neighbours and to trap each molecule that strikes it while it's empty. Desorption follows from that by detailed balance. “At once” marks a constant over kT/h, about 10¹³ s⁻¹, where this theory fails and no spread is given. A reaction's rate is how fast an unreacted site is converted for good, if that were its only reaction. A product can fall back until its by-product leaves, or until a further step uses it up, which is assumed to take a second. Only the time that a site spends unreacted is counted, so a rate can exceed that step's. A reaction with no barrier, whose product lies below the bound molecule, is taken straight from the gas, with no wait as that molecule, so its rate is an upper limit. An H atom that splits off an arriving molecule on a metal is assumed not to return. The rate includes the wait for a molecule, so it can't exceed the collisions, and methods that all reach that limit may still differ on the barrier. Tunnelling, other conformers and a weakly bound molecule's free gliding are left out, so the spread isn't the whole error. These are single steps on an ideal face, and not rates of growth.", "celsius": [150, 250, 350], "pressures_Pa": {"precursor": 10, "inhibitor": 100}}, "surfaces": {"Ru(0001)": {"is": "bare Ru(0001)", "work_function_eV": {"r²SCAN+rVV10": 5.15}}, "HfO₂": {"is": "amorphous HfO₂ with 6.7 OH per nm²", "note": "This is one patch of 1.2 nm² of one glass, whose sites differ from each other and from other patches'.", "slab's_band_edges_from_the_vacuum_eV": {"r²SCAN+rVV10": {"highest_filled": -5.69, "lowest_empty": -1.4}, "HSE06-D3(BJ)": {"highest_filled": -6.39, "lowest_empty": -1.07}}}}, "precursor_on_the_clean_surfaces": {"Ru(0001)": {"cell": "1.01 nm², 64 atoms before the gas, 3×3 k-points and 510 eV", "whole_molecule": {"held_by": "4 bonds between its Hf and the face's Ru and 3 bonds between its Cl and the face's Ru", "shortest_distances_Å": {"its Hf to the face's Ru": 2.54, "its Cl to the face's Ru": 2.45}, "its_most_stretched_bond": "Hf–Cl, by 10%", "bader_charge_of_the_bound_molecule_e": -0.32, "binding_energy_eV": {"r²SCAN+rVV10": -2.91, "rev-vdW-DF2": -2.4, "optB88-vdW": -2.38, "spread": "0.53 eV (18%)"}, "vibrations": "calculated", "desorption": {"log10_prefactor_per_second_at_250_C": 17.1, "log10_rate_constant_per_second": {"r²SCAN+rVV10": [-16.3, -9.9, -5.6], "rev-vdW-DF2": [-10.2, -5.0, -1.4], "optB88-vdW": [-9.9, -4.7, -1.2], "spread": [6.4, 5.2, 4.4]}}}, "fastest_reaction_by_r²SCAN+rVV10_at_250_C": {"equation": "HfCl₄ → HfCl₃* + Cl*", "doubts": ["Some of these results are doubtful; see the notes after them."], "sort": "scission of its Hf–Cl bond", "lengths_at_its_top_Å": {"Hf–Cl, parting": 4.21}, "bader_charge_of_the_gas's_atoms_at_its_end_e": -0.28, "barrier_eV": {"r²SCAN+rVV10": 0.1, "rev-vdW-DF2": 0.08, "optB88-vdW": 0.13, "spread": "0.05 eV (50%)"}, "top_eV": {"r²SCAN+rVV10": -2.82, "rev-vdW-DF2": -2.32, "optB88-vdW": -2.24, "spread": "0.58 eV (21%)"}, "reaction_energy_eV": {"r²SCAN+rVV10": -2.92, "rev-vdW-DF2": -2.41, "optB88-vdW": -2.32, "spread": "0.60 eV (21%)"}, "vibrations": "calculated", "log10_prefactor_per_second_at_250_C": 12.7, "notes_on_the_results": {"doubts": ["By r²SCAN+rVV10 at 250 °C its product mostly falls back, so its rate rests on the assumed further step, and would be higher if that is quicker, as when its parts move apart on the metal or one of them desorbs.", "Its saddle is very loose, or another motion's."]}}, "log10_rate_of_the_fastest_reaction_per_site_per_second": {"r²SCAN+rVV10": [0.2, 0.2, 0.2], "rev-vdW-DF2": [0.2, 0.2, 0.2], "optB88-vdW": [-0.5, -0.4, -0.3], "spread": [0.7, 0.6, 0.5]}}, "HfO₂": {"cell": "1.19 nm², 105 atoms before the gas, 1×1 k-points and 540 eV", "whole_molecule": {"held_by": "2 bonds between its Hf and the face's O, 1 bond between its Cl and the face's Hf and 2 hydrogen bonds between its Cl and the face's H", "shortest_distances_Å": {"its Hf to the face's O": 2.13, "its Cl to the face's Hf": 2.75, "its Cl to the face's H": 2.24}, "its_most_stretched_bond": "Hf–Cl, by 9%", "bader_charge_of_the_bound_molecule_e": -0.12, "binding_energy_eV": {"r²SCAN+rVV10": -2.85, "rev-vdW-DF2": -2.36, "optB88-vdW": -2.59, "HSE06-D3(BJ)": -3.03, "ωB97M-V": -3.01, "spread": "0.67 eV (24%)"}, "vibrations": "calculated", "desorption": {"log10_prefactor_per_second_at_250_C": 17.6, "log10_rate_constant_per_second": {"r²SCAN+rVV10": [-15.0, -8.7, -4.5], "rev-vdW-DF2": [-9.2, -4.1, -0.6], "optB88-vdW": [-11.9, -6.3, -2.5], "HSE06-D3(BJ)": [-17.2, -10.5, -6.0], "ωB97M-V": [-16.9, -10.3, -5.9], "spread": [8.0, 6.4, 5.4]}}}, "fastest_reaction_by_r²SCAN+rVV10_at_250_C": {"equation": "O–H* + HfCl₄ → O–HfCl₃* + HCl", "sort": "exchange of its Cl with the face's O–H", "lengths_at_its_top_Å": {"O–H, parting": 1.39, "H–Cl, forming": 1.43, "Hf–O, forming": 1.88}, "barrier_eV": {"r²SCAN+rVV10": 1.2, "rev-vdW-DF2": 1.05, "optB88-vdW": 1.1, "HSE06-D3(BJ)": 1.26, "ωB97M-V": 1.41, "spread": "0.36 eV (30%)"}, "top_eV": {"r²SCAN+rVV10": -1.64, "rev-vdW-DF2": -1.31, "optB88-vdW": -1.49, "HSE06-D3(BJ)": -1.77, "ωB97M-V": -1.6, "spread": "0.46 eV (28%)"}, "reaction_energy_with_the_by_product_in_the_gas_eV": {"r²SCAN+rVV10": -1.53, "rev-vdW-DF2": -1.23, "optB88-vdW": -1.38, "HSE06-D3(BJ)": -1.68, "ωB97M-V": -1.65, "spread": "0.45 eV (29%)"}, "desorption_barrier_of_the_by_product_eV": {"r²SCAN+rVV10": 0.39, "rev-vdW-DF2": 0.37, "optB88-vdW": 0.41, "HSE06-D3(BJ)": 0.42, "ωB97M-V": 0.34, "spread": "0.08 eV (21%)"}, "vibrations": "calculated", "log10_prefactor_per_second_at_250_C": 12.5}, "log10_rate_of_the_fastest_reaction_per_site_per_second": {"r²SCAN+rVV10": [-0.6, 1.9, 3.5], "rev-vdW-DF2": [1.3, 3.3, 4.0], "optB88-vdW": [0.7, 2.9, 3.9], "HSE06-D3(BJ)": [-1.3, 1.3, 3.1], "ωB97M-V": [-1.5, 0.0, 2.0], "spread": [2.8, 3.3, 2.0]}, "other_reactions": [{"equation": "HfCl₄ → HfCl₃* + Cl*", "r²SCAN+rVV10": {"top_eV": -2.27, "reaction_energy_eV": -2.65}, "notes_on_the_results": {"doubts": ["At 250 °C its product mostly falls back."]}}]}}, "inhibitor_on_the_clean_surfaces": {"Ru(0001)": {"cell": "1.01 nm², 64 atoms before the gas, 3×3 k-points and 510 eV", "whole_molecule": {"held_by": "1 bond between its S and the face's Ru and 4 bonds between its C and the face's Ru", "shortest_distances_Å": {"its S to the face's Ru": 2.34, "its C to the face's Ru": 2.13}, "its_most_stretched_bond": "C–S, by 6%", "bader_charge_of_the_bound_molecule_e": -0.36, "binding_energy_eV": {"r²SCAN+rVV10": -2.95, "rev-vdW-DF2": -2.62, "optB88-vdW": -2.44, "spread": "0.51 eV (17%)"}, "vibrations": "calculated", "desorption": {"log10_prefactor_per_second_at_250_C": 18.3, "log10_rate_constant_per_second": {"r²SCAN+rVV10": [-16.3, -9.6, -5.2], "rev-vdW-DF2": [-12.4, -6.5, -2.5], "optB88-vdW": [-10.2, -4.7, -1.0], "spread": [6.1, 4.9, 4.2]}}}, "fastest_reaction_by_r²SCAN+rVV10_at_250_C": {"equation": "thiophene → C₄H₄S*, with its ring open", "sort": "scission of its C–S bond", "lengths_at_its_top_Å": {"C–S, parting": 1.97}, "bader_charge_of_the_gas's_atoms_at_its_end_e": -0.8, "barrier_eV": {"r²SCAN+rVV10": 0.24, "rev-vdW-DF2": 0.21, "optB88-vdW": 0.25, "spread": "0.04 eV (17%)"}, "top_eV": {"r²SCAN+rVV10": -2.72, "rev-vdW-DF2": -2.42, "optB88-vdW": -2.19, "spread": "0.53 eV (19%)"}, "reaction_energy_eV": {"r²SCAN+rVV10": -4.03, "rev-vdW-DF2": -3.63, "optB88-vdW": -3.39, "spread": "0.64 eV (16%)"}, "vibrations": "calculated", "log10_prefactor_per_second_at_250_C": 13.5}, "log10_rate_of_the_fastest_reaction_per_site_per_second": {"r²SCAN+rVV10": [5.4, 5.4, 5.4], "rev-vdW-DF2": [5.4, 5.4, 5.4], "optB88-vdW": [5.4, 5.4, 5.4], "spread": [0.0, 0.0, 0.0]}, "other_reactions": [{"equation": "thiophene → C₄H₃S* + H*, by C–H scission", "r²SCAN+rVV10": {"top_eV": -2.13, "reaction_energy_eV": -2.74}}]}, "HfO₂": {"cell": "1.19 nm², 105 atoms before the gas, 1×1 k-points and 540 eV", "whole_molecule": {"held_by": "no bond or hydrogen bond, going by distances", "shortest_distances_Å": {"its S to the face's Hf": 3.26}, "bader_charge_of_the_bound_molecule_e": 0.01, "binding_energy_eV": {"r²SCAN+rVV10": -0.78, "rev-vdW-DF2": -0.63, "optB88-vdW": -0.83, "HSE06-D3(BJ)": -0.97, "ωB97M-V": -0.86, "spread": "0.34 eV (44%)"}, "vibrations": "calculated", "desorption": {"log10_prefactor_per_second_at_250_C": 15.9, "log10_rate_constant_per_second": {"r²SCAN+rVV10": [7.9, 9.4, 10.4], "rev-vdW-DF2": [9.6, 10.9, 11.7], "optB88-vdW": [7.3, 9.0, 10.1], "HSE06-D3(BJ)": [5.7, 7.6, 9.0], "ωB97M-V": [6.9, 8.6, 9.8], "spread": [3.9, 3.3, 2.7]}}}, "reactions": "None was found, of the sorts that are searched."}}, "inhibitor_layers": {"Ru(0001)": {"form": "a layer of C₄H₄S from thiophene, held by S–Ru and C–Ru bonds (thiophene → C₄H₄S*)", "molecules_in_the_cell": 4, "molecules_per_nm2": 2.5, "height_Å": 2.9, "bonds_to_the_face": {"C–Ru": {"for_each_molecule": 5.2, "mean_Å": 2.15}, "S–Ru": {"for_each_molecule": 2.2, "mean_Å": 2.39}}, "share_of_the_face_hidden_from_above": 0.8, "widest_opening_from_above_Å": 3.0, "widest_opening_with_one_missing_Å": 3.6, "energy_of_adding_the_first_eV": {"r²SCAN+rVV10": -4.26, "rev-vdW-DF2": -3.84, "optB88-vdW": -3.59, "spread": "0.67 eV (16%)"}, "notes_on_the_results": {"doubts": ["With one more molecule, other bonds changed as DFT relaxed it, so a denser layer of further products may form."]}}, "HfO₂": {"no_layer": "No layer was built, since by r²SCAN+rVV10 the whole molecule leaves within a second even at 100 °C, and no reaction that was found would leave a lasting product within an hour at 1 kPa and up to 400 °C."}}, "precursor_on_a_full_layer": {"Ru(0001)": {"cell": "1.57 nm², with 136 atoms in the slab and its layer, 2×2 k-points and a cutoff of 510 eV", "not_searched": ["No attack on the inhibitor was searched, since none of the usual sorts suits it and this precursor."], "whole_molecule": {"held_by": "bonding of its Hf to an inhibitor's S and bonding of its Cl to the face's Ru", "shortest_distances_Å": {"its Cl to the face's Ru": 2.55, "its Hf to an inhibitor's S": 2.75}, "height_of_its_Hf_above_the_undisturbed_layer's_highest_heavy_atom_Å": 1.3, "bader_charge_of_the_bound_molecule_e": -0.13, "binding_energy_eV": {"r²SCAN+rVV10": -1.11, "rev-vdW-DF2": -0.83, "optB88-vdW": -0.96, "spread": "0.28 eV (25%)"}, "vibrations": "estimated", "desorption": {"log10_prefactor_per_second_at_250_C": 17.6, "log10_rate_constant_per_second": {"r²SCAN+rVV10": [4.6, 7.1, 8.8], "rev-vdW-DF2": [7.9, 9.8, 11.0], "optB88-vdW": [6.4, 8.5, 10.0], "spread": [3.3, 2.7, 2.2]}}}, "fastest_reaction_by_r²SCAN+rVV10_at_250_C": {"equation": "HfCl₄ → HfCl₃* + Cl*", "doubts": ["Some of these results are doubtful; see the notes after them."], "sort": "scission of its Hf–Cl bond", "lengths_at_its_top_Å": {"Hf–Cl, parting": 3.16}, "barrier_eV": {"r²SCAN+rVV10": 0.12, "rev-vdW-DF2": 0.15, "optB88-vdW": 0.3, "spread": "0.18 eV (150%)"}, "top_eV": {"r²SCAN+rVV10": -0.99, "rev-vdW-DF2": -0.68, "optB88-vdW": -0.66, "spread": "0.33 eV (33%)"}, "reaction_energy_eV": {"r²SCAN+rVV10": -1.19, "rev-vdW-DF2": -0.86, "optB88-vdW": -0.8, "spread": "0.39 eV (33%)"}, "vibrations": "from the clean face and estimated", "log10_prefactor_per_second_at_250_C": 13.1, "notes_on_the_results": {"doubts": ["By r²SCAN+rVV10 at 250 °C its product mostly falls back, so its rate rests on the assumed further step, and would be higher if that is quicker.", "Its saddle wasn't followed down to the reactants and the products."]}}, "log10_rate_of_the_fastest_reaction_per_site_per_second": {"r²SCAN+rVV10": [0.0, -2.4, -4.1], "rev-vdW-DF2": [-3.8, -5.6, -6.8], "optB88-vdW": [-4.5, -6.2, -7.3], "spread": [4.5, 3.8, 3.2]}}}, "precursor_on_a_layer_with_one_molecule_missing": {"Ru(0001)": {"cell": "1.57 nm², with 127 atoms in the slab and its layer, 2×2 k-points and a cutoff of 510 eV", "not_searched": ["No further reaction was searched, since in the learned potential the precursor reacts freely with the face itself."], "whole_molecule": {"held_by": "bonding of its Hf to an inhibitor's S, bonding of its Hf to the face's Ru and bonding of its Cl to the face's Ru", "shortest_distances_Å": {"its Cl to the face's Ru": 2.49, "its Hf to the face's Ru": 2.9, "its Hf to an inhibitor's S": 2.64}, "height_of_its_Hf_above_the_undisturbed_layer's_highest_heavy_atom_Å": 0.4, "bader_charge_of_the_bound_molecule_e": -0.25, "binding_energy_eV": {"r²SCAN+rVV10": -1.83, "rev-vdW-DF2": -1.43, "optB88-vdW": -1.41, "spread": "0.42 eV (23%)"}, "vibrations": "estimated", "desorption": {"log10_prefactor_per_second_at_250_C": 17.6, "log10_rate_constant_per_second": {"r²SCAN+rVV10": [-3.5, 0.5, 3.3], "rev-vdW-DF2": [1.2, 4.4, 6.5], "optB88-vdW": [1.5, 4.6, 6.7], "spread": [5.0, 4.1, 3.4]}}}, "fastest_reaction_by_r²SCAN+rVV10_at_250_C": {"equation": "HfCl₄ → its products* (Hf–Cl parted)", "doubts": ["Some of these results are doubtful; see the notes after them."], "sort": "the reaction of a pose as DFT relaxed it", "reaction_energy_eV": {"r²SCAN+rVV10": -2.46, "rev-vdW-DF2": -2.03, "optB88-vdW": -1.93, "spread": "0.53 eV (22%)"}, "vibrations": "estimated", "notes_on_the_results": {"doubts": ["No barrier was found on the path to its product, so its rate is an upper limit.", "That nothing hinders its way from the gas is the learned potential's finding alone."]}}, "log10_rate_of_the_fastest_reaction_per_site_per_second": {"r²SCAN+rVV10": [4.2, 4.1, 4.1], "rev-vdW-DF2": [4.2, 4.1, 3.2], "optB88-vdW": [4.2, 4.1, 2.2], "spread": [0.0, 0.0, 1.9]}, "other_reactions": [{"equation": "HfCl₄ → HfCl₃* + Cl*", "doubts": ["Some of these results are doubtful; see the notes after them."], "r²SCAN+rVV10": {"top_eV": -2.38, "reaction_energy_eV": -2.59}, "notes_on_the_results": {"doubts": ["Its saddle wasn't followed down to the reactants and the products."]}}]}}, "comparison": {"about": "These are calculated steps on ideal slabs, and no forecast of whether or where a film grows, even where the methods agree. A rule that we built on such steps called 22 of 50 published cases of selective deposition rightly (44%), where always saying “no selectivity” gets 25. What follows comes from the same states as the rates above. The precursor's uptake is how often an empty site gains it for at least a second. Where the bound molecule stays that long, every collision is assumed to count, less any that a calculated saddle before that state turns back. Otherwise it's the collisions times the chance of its likeliest reaction that leaves its central atom there. It has a range where a product can fall back or carry that atom off, or where the whole molecule, if it ignored its neighbours, would fill most sites but leaves within a second, as the further step that uses that state up takes a second or no time. Where r²SCAN+rVV10 has a by-product leave within that second, its calculated exit is the further step, and gives no range. By our own criterion the inhibitor stays where a lone molecule takes the layer's form within 100 s at 100 Pa, and then can't return to the gas within a second. A form that loses an H to a metal, or an acidic one to a bare metallic nitride's N or a metal's adsorbed O (whose hop to the metal is assumed), stays instead unless it's over 0.2 eV uphill in free energy, with that H adsorbed or gone as H₂ at 0.1 Pa, and always where we lack the H's energy. The layer is then taken to be complete, unless heat removes one of its molecules, or takes one over the top of a scission on a metal (other than a β hydrogen's), within a second, which may only thin it, and the precursor then has no rate. Nor has it where a form that wouldn't last crosses such a top, or loses one of two fragments other than H, sooner than it returns to the gas. Otherwise, where no form stays the surface is taken to be clean, though a few molecules may still break there, and where only another form does, whose layer wasn't calculated, the precursor has no rate. A layer is full by our own cut-off on what a further molecule gains, and a missing molecule's site is as it was before the inhibitor came. Further bonds, cross-links and reactions of a molecule's leftover ligands are left out, and only a few sorts of loss were searched. A form that has given off a by-product is assumed not to return, though on a hydroxylated oxide it might, by taking a neighbouring OH's proton.", "the_inhibitor's_fate": {"Ru(0001)": {"note": "These leave out its decomposition, which has no calculated rate.", "r²SCAN+rVV10": ["stays unless it decomposes", "stays unless it decomposes", "stays unless it decomposes"], "rev-vdW-DF2": ["stays unless it decomposes", "stays unless it decomposes", "stays unless it decomposes"], "optB88-vdW": ["stays unless it decomposes", "stays unless it decomposes", "stays unless it decomposes, but may thin as its last molecule goes back"]}, "HfO₂": {"r²SCAN+rVV10": ["doesn't stay", "doesn't stay", "doesn't stay"], "rev-vdW-DF2": ["doesn't stay", "doesn't stay", "doesn't stay"], "optB88-vdW": ["doesn't stay", "doesn't stay", "doesn't stay"], "HSE06-D3(BJ)": ["doesn't stay", "doesn't stay", "doesn't stay"], "ωB97M-V": ["doesn't stay", "doesn't stay", "doesn't stay"]}}, "log10_of_the_precursor's_uptake_on_Ru(0001)_over_that_on_HfO₂": {"without the inhibitor": {"r²SCAN+rVV10": [0.0, 0.0, 0.0], "rev-vdW-DF2": [0.0, 0.0, 0.0], "optB88-vdW": [0.0, 0.0, 0.0], "spread": [0.0, 0.0, 0.0]}}, "at_250_C": {"the inhibitor": "By r²SCAN+rVV10, on Ru(0001) the inhibitor stays unless it decomposes, and on HfO₂ it doesn't stay. On Ru(0001) no rate is given for the layer's loss by heat or H₂O.", "without the inhibitor": "By r²SCAN+rVV10, on Ru(0001) the precursor binds by 2.9 eV and stays, and is assumed to be taken up at every collision, which is an upper limit, as any barrier on its way in is left out. On HfO₂ the precursor binds by 2.8 eV and stays, and is assumed to be taken up at every collision, which is an upper limit, as any barrier on its way in is left out. Its calculated uptake is within tenfold on the two by all 3 methods. It's over 1 s⁻¹ on both by all 3 methods."}}}